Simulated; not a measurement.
{"formula": "La2PtCu", "space_group": "P2_1/m", "property": "relaxed structure and formation energy", "method": {"name": "r²SCAN", "program": "dft", "known_error": "On alloys and other crystals with few anions or none in our tests, it missed measured formation enthalpies by 0.05 eV per atom and volumes by 1.5% on average. Its competing phases and elements may have used any of our builds. Put on one zero, their energies agreed within 0.13 meV per atom in nine of ten, but about one magnetic run in fifty ended in another state."}, "notes": ["A learned potential took the relaxation's first steps, and DFT finished it. No distortion of lower symmetry was looked for, except any that an order of spins or orbitals brings, so the crystal may be unstable against one.", "The values with spin–orbit coupling rest on a further run, with no atom moved. All the others leave it out.", "The hull is built from a list of measured and predicted phases of these elements, in the same method. Most of those were relaxed by a learned potential and then loosely by DFT, which in a few left the potential's cell as it was.", "In our tests the cohesive energies of 22 transition metals missed by 0.4 eV per atom on average, and a compound carries its elements' errors in proportion.", "The states at the Fermi level are averaged over about 0.1 eV.", "A label such as La1 counts that element's sites, in the structure's order.", "The formation energy is relative to double hcp La, fcc Pt and fcc Cu."], "values": {"formation_energy_eV_per_atom": -0.727, "energy_above_hull_meV_per_atom": 10, "cohesive_energy_eV_per_atom": 5.09, "band_gap_eV": 0.0, "states_at_fermi_level_per_eV_per_atom": 0.94, "unenhanced_sommerfeld_coefficient_mJ_per_K2_per_mol_of_atoms": 2.21, "density_g_per_cm3": 8.82, "volume_Å3_per_atom": 25.25, "magnetic_order": "none", "formation_energy_with_spin_orbit_eV_per_atom": -0.718, "band_gap_with_spin_orbit_eV": 0.0, "states_at_fermi_level_with_spin_orbit_per_eV_per_atom": 0.9, "dimensions_of_bonding": 3, "is_polar": false, "nearest_neighbours_Å": {"Pt–Cu": 2.87, "La–Pt": 3.06}, "neighbours": {"La1": "4 Pt (2 at 3.07, 1 at 3.16 and 1 at 3.18 Å), 3 Cu (1 at 3.07 and 2 at 3.11 Å) and 8 La at 3.80 to 4.02 Å", "La2": "3 Pt (2 at 3.06 and 1 at 3.11 Å), 4 Cu (1 at 3.06, 2 at 3.10 and 1 at 3.24 Å) and 8 La at 3.76 to 4.02 Å", "Pt": "2 Cu at 2.87 Å and 7 La at 3.06 to 3.18 Å", "Cu": "2 Pt at 2.87 Å and 7 La at 3.06 to 3.24 Å"}, "lowest_mixture_of_other_formulas": [{"formula": "La4Pt3", "space_group": "R-3c", "share_of_atoms": 0.486, "formation_energy_eV_per_atom": -1.126, "structure_is_from": "Alexandria"}, {"formula": "LaCu2", "space_group": "P6/mmm", "share_of_atoms": 0.375, "formation_energy_eV_per_atom": -0.195, "structure_is_from": "the Materials Project"}, {"formula": "La7Pt3", "space_group": "P6_3mc", "share_of_atoms": 0.139, "formation_energy_eV_per_atom": -0.844, "structure_is_from": "the Materials Project"}], "energy_above_that_mixture_meV_per_atom": 10}, "structure": {"cell": {"a": 5.942, "b": 4.548, "c": 7.94, "beta": 109.74}, "sites": [["La", "2e", 0.2278, 0.25, 0.4355], ["La", "2e", 0.2319, 0.25, 0.9298], ["Pt", "2e", 0.6599, 0.25, 0.2889], ["Cu", "2e", 0.6519, 0.25, 0.7882]], "relaxed_in": "r²SCAN", "before_relaxation": {"source": "a calculated one from the Alexandria database", "space_group": "P2_1/m", "cell": {"a": 5.887, "b": 4.618, "c": 7.946, "beta": 109.54}, "sites": [["La", "2e", 0.2265, 0.25, 0.4358], ["La", "2e", 0.2297, 0.25, 0.9301], ["Pt", "2e", 0.6622, 0.25, 0.2892], ["Cu", "2e", 0.6529, 0.25, 0.7882]]}}, "notes_on_the_results": {"notes": ["Learned potentials relaxed some other structures of this formula and put them higher, and DFT didn't calculate them, so one may still be lower. The nearest are in space groups Pmc2_1 and Fm-3m, and are estimated to lie about 5 and 85 meV per atom higher.", "The relaxed crystal is itself among the listed phases, one from Alexandria.", "No lower state came from starting with parallel or opposed spins."]}, "run_times": {"relaxation_and_ground_state": ["The learned potential PET-MAD, first guess at the structure, which DFT may not use (8 atoms): 15 s on 4 vCPUs (Intel Xeon).", "r²SCAN single point, 16 runs (8 atoms): from 13 s (168 k-points, light settings) to 67 s (160 k-points, spin-polarised, light settings) on 4 vCPUs, summing to 8.5 min.", "r²SCAN single point, 3 runs: from 8 s (8 atoms, 490 k-points) to 50 s (16 atoms, 100 k-points, spin-polarised, light settings) on 16 vCPUs, summing to 75 s.", "r²SCAN relaxation (8 atoms, 210 k-points, 7 steps): 15 s on 16 vCPUs (Intel Xeon).", "r²SCAN single point with band energies (8 atoms, 240 k-points, bands at 324 k-points): 17 s on 16 vCPUs (AMD EPYC).", "r²SCAN single point with density of states (8 atoms, 96 k-points, 768-point k-mesh for the density of states): 12 s on 16 vCPUs (AMD EPYC).", "r²SCAN+SOC single point with density of states (8 atoms, 96 k-points, 768-point k-mesh for the density of states): 32 s on 16 vCPUs (AMD EPYC).", "Together these used 75 vCPU-minutes."]}}